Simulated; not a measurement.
{"formula": "Ca3Cr2Ti3O12", "space_group": "Ia-3d", "property": "relaxed structure and formation energy", "method": {"name": "r²SCAN+U (U = 1 eV on Cr and 1.4 eV on Ti)", "program": "dft", "known_error": "On oxides and halides with a U in our tests, it missed measured formation enthalpies by 0.03 eV per atom and volumes by 1% on average. Its competing phases and elements may have used any of our builds. Put on one zero, their energies agreed within 0.13 meV per atom in nine of ten, but about one magnetic run in fifty ended in another state."}, "notes": ["A learned potential took the relaxation's first steps, and DFT finished it. No distortion of lower symmetry was looked for, except any that an order of spins or orbitals brings, so the crystal may be unstable against one.", "The hull is built from a list of measured and predicted phases of these elements, in the same method. Most of those were relaxed by a learned potential and then loosely by DFT, which in a few left the potential's cell as it was.", "The energies of the metals with a U, and of O₂, F₂ and Cl₂, each have a shift that is fitted to measured formation enthalpies.", "The formation energy is relative to fcc Ca, Cr's fitted energy, Ti's fitted energy and O₂'s fitted energy.", "Our list of phases has no other structure of this formula, so none was compared.", "The relaxed crystal is itself among the listed phases, one from the Materials Project.", "In our tests on oxides, the gap in r²SCAN with a U missed measured ones by 0.5 eV on average, and was about as often too wide as too narrow.", "r²SCAN+U can choose the wrong magnetic order, or give one to a crystal that really has none."], "caution": "Some of these results are doubtful; see the notes after them.", "structure": {"cell": {"a": 12.458}, "sites": [["Ca", "24c", 0.125, 0, 0.25], ["Cr", "16a", 0, 0, 0], ["Ti", "24d", 0.375, 0, 0.25], ["O", "96h", 0.0319, 0.0501, 0.649]], "relaxed_in": "r²SCAN+U (U = 1 eV on Cr and 1.4 eV on Ti)", "before_relaxation": {"source": "a calculated one from the Materials Project", "space_group": "Ia-3d", "cell": {"a": 12.622}, "sites": [["Ca", "24c", 0.125, 0, 0.25], ["Cr", "16a", 0, 0, 0], ["Ti", "24d", 0.375, 0, 0.25], ["O", "96h", 0.0313, 0.049, 0.65]]}}, "values": {"formation_energy_eV_per_atom": -3.164, "energy_above_hull_meV_per_atom": 21, "band_gap_eV": 3.14, "gap_is_direct": true, "least_direct_gap_eV": 3.14, "density_g_per_cm3": 3.85, "volume_Å3_per_atom": 12.09, "magnetic_order": "ferrimagnetic", "kind_of_order_is_decided_in_this_method": false, "net_moment_μB_per_formula_unit": 1.5, "dimensions_of_bonding": 3, "is_polar": false, "nearest_neighbours_Å": {"Ti–O": 1.82, "Cr–O": 2.0, "Ca–O": 2.41}, "neighbours": {"Ca": "8 O (4 at 2.41 and 4 at 2.54 Å)", "Cr": "6 O at 2.00 Å [CrO₆ octahedron]", "Ti": "4 O at 1.82 Å [TiO₄ tetrahedron, angles 101 to 114°]", "O": "1 Ti at 1.82 Å, 1 Cr at 2.00 Å (Ti–O–Cr 131°) and 2 Ca at 2.41 and 2.54 Å"}, "shortest_distances_of_other_pairs_Å": {"Ca–Ti": 3.11, "Ca–Cr": 3.48, "Cr–Ti": 3.48, "Ca–Ca": 3.81, "Ti–Ti": 3.81}, "lowest_mixture_of_other_formulas": [{"formula": "CaTiO3", "space_group": "Pnma", "share_of_atoms": 0.75, "formation_energy_eV_per_atom": -3.455, "structure_is_from": "the Materials Project"}, {"formula": "Cr2O3", "space_group": "R-3c", "share_of_atoms": 0.25, "formation_energy_eV_per_atom": -2.375, "structure_is_from": "the Materials Project"}], "energy_above_that_mixture_meV_per_atom": 21}, "notes_on_the_results": {"notes": ["Through its 8 O, Ca shares edges with 4 Ca, 4 Cr and 2 Ti, and corners with 4 Ti. Through its 6 O, Cr shares edges with 6 Ca, and corners with 6 Ti. Through its 4 O, Ti shares edges with 2 Ca, and corners with 4 Ca and 4 Cr.", "The magnetic order is undecided, since the lowest states are too close to rank with confidence.", "The gap depends on the order: in r²SCAN+U and on the same k-points, another state, with opposed spins and no net moment, has a gap that is 0.22 eV wider.", "Occupations of the d shells' natural orbitals, out of 1 for each spin, with U = 1 eV on Cr and 1.4 eV on Ti: Cr, majority 0.98 × 3, 0.29 × 2 and minority 0.23 × 2, 0.09 × 3; Ti, 0.27, 0.26, 0.25, 0.21, 0.17 in both spins.", "The band gap is direct, at Γ. Both edges of the gap belong to the majority spin."]}, "run_times": {"relaxation_and_ground_state": ["The learned potential PET-OMat, first guess at the structure, which DFT may not use (80 atoms): 10 s on 4 vCPUs (Intel Xeon).", "r²SCAN+U single point, 10 runs (80 atoms): from 21 s (2×2×2 k-mesh, light settings) to 91 s (2×2×2 k-mesh, spin-polarised, light settings) on 4 vCPUs, summing to 8.3 min.", "r²SCAN+U single point, 5 runs (spin-polarised): from 25 s (80 atoms, 2×2×2 k-mesh, light settings) to 2.7 min (160 atoms, 32 k-points) on 16 vCPUs (AMD EPYC), summing to 7.2 min.", "r²SCAN+U single point, 6 runs (spin-polarised): from 3 s (80 atoms, 2×2×2 k-mesh, light settings) to 6 s (80 atoms, 4×4×4 k-mesh) on one H100 GPU, summing to 27 s.", "r²SCAN+U relaxation (80 atoms, 3×3×3 k-mesh, spin-polarised, 5 steps): 58 s on 16 vCPUs (Intel Xeon).", "r²SCAN+U single point with band energies (80 atoms, 4×4×4 k-mesh, bands at 36 k-points, spin-polarised): 3.4 min on 16 vCPUs (AMD EPYC).", "r²SCAN+U single point with band energies (80 atoms, 4×4×4 k-mesh, bands at 18 k-points, spin-polarised): 9 s on one H100 GPU.", "Together these used 3.7 vCPU-hours and 36 s of an H100."]}}